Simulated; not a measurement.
{"film": "amorphous Si₄O₅N₂", "gas": "H₂O", "bond": "Si–N", "reaction": "Si–N + H₂O → Si–OH + H–N", "method": "Plane-wave PAW DFT in VASP 6.6.1, at Γ, in fixed periodic cells with one molecule and no spin. The learned potential PET-MAD, with D3(BJ), proposed paths from each bond's roomiest sides, chose the bonds that DFT repeats, and chose the optimiser's steps. r²SCAN+rVV10 converged every minimum and saddle on its own forces at 400 eV, and relaxed down both sides of each saddle. Vibrations, and the energies that an outcome or a doubt quotes, are also at those settings. The other energies are single points at those structures, at 600 eV and with harder PAW datasets for most non-metals, in r²SCAN+rVV10, r²SCAN, rev-vdW-DF2 and PBE0-D3(BJ), of which the last three may prefer other structures. The top and the products were also tried as a triplet and with opposed spins, in r²SCAN+rVV10.", "cells": "The film is modelled by 6 periodic cells, with no surface, which were chosen from 32 for a low energy, a wide gap and few dangling bonds. First learned NEP potentials quenched them from the melt at a median of about 4 K/ps and a chosen density, with springs against gas molecules, and the learned PET-MAD-S 1.6 annealed those. r²SCAN, in an earlier build of our DFT code, then aged each by keeping whichever of over 100 local disturbances lowered it, and r²SCAN+rVV10 relaxed it to zero stress. This record uses 3 of them, with their atoms relaxed again in VASP.", "atoms_in_a_cell": {"N": 20, "O": 50, "Si": 40}, "check_against_measurements": "These reactions missed our check against the literature, which is thin, and covers only H₂O and H₂ at Si–O, Ge–O, Si–Si and Si–N. With zero-point energies, r²SCAN+rVV10's lowest energies of reaction were 0.5 to 1.6 eV under four measured enthalpies, in silica, a sodium silicate and amorphous silicon, with one sign right. That mean error of 1.1 eV, or 530% of their size, misses both our first mark of 35% and the looser 0.3 eV that replaced it. Looking afterwards, we found each measured value between our lowest and typical ones, so these quickly made cells' most strained bonds are probably weaker than those that such measurements see. Only two of three measured orders were right, as H₂ came out harder to free from silicon than from its nitride. Two barriers met their mark of 25% on average, which says little: H₂'s release from silicon was 36% too high, and SiO₂'s typical barrier for H₂O matched a value that a model only extrapolates from the growth of cracks.", "known_errors": "In 14 such reactions of small molecules, all four functionals put the top too low against CCSD(T), by 0.16 to 0.23 eV on average (12 to 18%). So their agreement doesn't bound the error, and a rate may be 10³ to 10⁴ times too high at 25 °C, though tunnelling would raise the true one. Their energies of reaction were 0.03 to 0.05 eV off (4 to 8%). At 26 bonds in films, none of them a sulphide or selenide, our second DFT code agreed in r²SCAN+rVV10 to about 0.01 eV (1 to 2%). So did a 2×2×2 mesh, but for In₂O₃ and silicon's Si–Si, where it was 0.05 to 0.08 eV higher (3 to 13%). The search can miss the molecule's lowest pose near a bond, which leaves a barrier too low. The rest is by the learned potential. In a cell twice as wide, tops moved by 0.05 eV on average (3%) and products by 0.08 eV (13%), mostly down. The choice of random bonds leaves a typical value unsure by about 0.2 eV (11% of a top, and 27% of an energy of reaction), and a lowest value depends on these cells' few most strained bonds. In eight cases of silicon's compounds with no metal, a search with twice the effort moved no lowest or median top or energy of reaction by over 0.07 eV (7% of their mean size).", "definitions": "The molecule H–Y splits across one of the film's bonds M–X, to give M–Y and X–H. Here M is Si, X is N, and Y is the molecule's O. Energies over the free gas include the strain of making room in a cell of fixed volume, which a surface would spare, and which can outweigh the bonds' own energies in a dense film or for a large molecule. The molecule reacts alone, inside the film. A second molecule, a surface, a charge or a radical can lower the barrier greatly. Other reactions, as where H goes to an atom that isn't bonded to M, weren't searched, and may be easier or end lower. These products too may lie lower once they have moved further apart. The top is the path's highest saddle, and the barrier counts from the lowest minimum found before it, which is usually the intact molecule near the bond or bound to M. Its way through the film to that minimum isn't included, and may be the slower step. The potential also proposed other forms of the molecule and of the products near the path's two ends, and the ways between those and the path weren't followed. The energy of reaction is that of the products' lowest form found. Where the film relaxed lower once the gas was taken away, energies count from that. Rates are for one bond, by harmonic transition-state theory, with no tunnelling or back reaction. Only the molecule, M, X and X's own H vibrate, none more softly than 60 cm⁻¹. A prefactor goes with the barrier as given, and so holds the zero-point term. The rate at 1 bar is the rate once there times the chance that a molecule is there, in equilibrium with an ideal gas, and free energies have each gas at 1 bar. The film needn't last at these temperatures.", "search": "The cells have 179 such bonds. The potential searched 24 at random, and 24 more whose tops or products were their cell's lowest in a quicker look at the rest. At the random ones it found a saddle at 18, products that didn't last at 5 and other bonds reacting too or instead at 1. Those counts aren't DFT's.", "summary_eV": {"the lowest top over the free gas": {"r²SCAN+rVV10": -0.03, "r²SCAN": 0.17, "rev-vdW-DF2": 0.03, "PBE0-D3(BJ)": 0.04, "note": "M and X stay bonded."}, "the barrier at the bond with the lowest top": {"r²SCAN+rVV10": 0.6, "r²SCAN": 0.6, "rev-vdW-DF2": 0.62, "PBE0-D3(BJ)": 0.61, "note": "M and X stay bonded."}, "the lowest energy of reaction": {"r²SCAN+rVV10": -2.56, "r²SCAN": -2.39, "rev-vdW-DF2": -2.07, "PBE0-D3(BJ)": -2.58}, "a typical top over the free gas": {"r²SCAN+rVV10": 1.34, "r²SCAN": 1.57, "rev-vdW-DF2": 1.41, "PBE0-D3(BJ)": 1.43, "note": "It's over 3 bonds. M and X stay bonded at 2 of them. A doubt at one of them: The path's own end is only 0.00 eV under its top, so the way on to the products' lowest form may pass higher."}, "a typical barrier": {"r²SCAN+rVV10": 1.92, "r²SCAN": 1.92, "rev-vdW-DF2": 1.87, "PBE0-D3(BJ)": 1.91, "note": "It's over 3 bonds. M and X stay bonded at 2 of them. A doubt at one of them: The path's own end is only 0.00 eV under its top, so the way on to the products' lowest form may pass higher."}, "a typical energy of reaction": {"r²SCAN+rVV10": 0.45, "r²SCAN": 0.67, "rev-vdW-DF2": 0.57, "PBE0-D3(BJ)": 0.52, "note": "It's over 3 bonds. M and X stay bonded at 2 of them."}}, "methods_agree_on": {"the sign of the lowest energy of reaction": true, "the sign of a typical energy of reaction": true, "the order of the bonds' tops": true, "the order of their energies of reaction": true}, "bonds": [{"cell": 1, "atoms_M_and_X": [77, 7], "chosen_for": "being typical", "outcome": "The path has one saddle. The barrier counts from another minimum of the molecule's, which lies 0.19 eV under the path's start. The molecule rests on another atom than M, and the barrier includes its move from there, where it may split more easily. M and X stay bonded in the products.", "over_the_free_gas_and_the_bare_film_eV": {"before the top": {"r²SCAN+rVV10": -0.63, "r²SCAN": -0.43, "rev-vdW-DF2": -0.58, "PBE0-D3(BJ)": -0.57}, "top": {"r²SCAN+rVV10": 1.25, "r²SCAN": 1.47, "rev-vdW-DF2": 1.31, "PBE0-D3(BJ)": 1.33}, "products": {"r²SCAN+rVV10": 0.76, "r²SCAN": 0.98, "rev-vdW-DF2": 0.86, "PBE0-D3(BJ)": 0.83}}, "barrier_eV": {"r²SCAN+rVV10": 1.89, "r²SCAN": 1.9, "rev-vdW-DF2": 1.89, "PBE0-D3(BJ)": 1.91}, "r²SCAN+rVV10": {"zero-point_energies_to_add_eV": {"before the top": 0.13, "top": -0.01, "products": 0.14}, "top's_imaginary_wavenumber_with_the_rest_of_the_film_held_per_cm": 1095, "bare_film": {"M's_neighbours_Å": "O 1.62, O 1.65, N 1.73, N 1.77", "X's_neighbours_Å": "Si 1.73, Si 1.75, Si 1.78", "angles_at_X_from_M_degrees": [107, 129], "distances_Å": {"M–X": 1.73}, "Bader_charges": {"M": 3.18, "X": -2.31}, "gap_at_Γ_eV": {"r²SCAN+rVV10": 4.91, "PBE0-D3(BJ)": 6.73}}, "before the top": {"distances_Å": {"M–X": 1.73, "M–Y": 3.71, "Y–H": 0.98, "X–H": 4.37}, "Bader_charges": {"M": 3.18, "X": -2.32, "Y": -1.31, "H": 0.68}, "Y's_neighbours_Å": "H 0.97, H 0.98, Si 2.05", "other_bonds_changed": {"made": {"Si–O(Y)": 1}}, "gap_at_Γ_eV": {"r²SCAN+rVV10": 4.7, "PBE0-D3(BJ)": 6.54}}, "top": {"distances_Å": {"M–X": 1.88, "M–Y": 1.83, "Y–H": 1.33, "X–H": 1.21}, "Bader_charges": {"M": 3.19, "X": -2.17, "Y": -1.38, "H": 0.55}, "gap_at_Γ_eV": {"r²SCAN+rVV10": 4.78, "PBE0-D3(BJ)": 6.62}}, "products": {"distances_Å": {"M–X": 1.91, "M–Y": 1.72, "Y–H": 2.0, "X–H": 1.05}, "Bader_charges": {"M": 3.2, "X": -2.05, "Y": -1.43, "H": 0.49}, "Y's_neighbours_Å": "H 0.97, Si 1.72", "gap_at_Γ_eV": {"r²SCAN+rVV10": 4.68, "PBE0-D3(BJ)": 6.57}}, "atoms_about_M_at_the_top_Å": "Si(M) 0.00 0.00 0.00; O -0.55 0.54 -1.42; O 0.89 1.44 0.44; N -1.03 -0.08 1.46; O(Y) -0.62 -1.67 -0.41; N(X) 1.48 -1.12 0.35; H(H) 0.57 -1.89 0.14; H -0.95 -1.87 -1.30; Si -1.81 1.45 1.72; Si -0.61 -1.39 2.51; Si 2.13 -0.74 1.99; Si 2.43 -1.97 -0.90; N 0.91 -0.82 3.18; O -0.17 -2.90 1.94; N 2.95 0.76 1.97; N 1.74 -2.12 -2.51; O 2.59 -3.43 -0.24; N 3.59 -1.64 2.24; O 0.27 -4.64 -0.24", "rates": {"25 °C": {"log10_prefactor_per_s": 14.9, "log10_rate_once_there_per_s": -17.0, "log10_rate_at_1_bar_per_s": -17.0, "its_range_over_the_methods": [-19.6, -17.0], "free_energy_of_reaction_eV": 1.36}, "400 °C": {"log10_prefactor_per_s": 13.8, "log10_rate_once_there_per_s": -0.4, "log10_rate_at_1_bar_per_s": -4.4, "its_range_over_the_methods": [-6.0, -4.4], "free_energy_of_reaction_eV": 2.0}, "900 °C": {"log10_prefactor_per_s": 13.4, "log10_rate_once_there_per_s": 5.3, "log10_rate_at_1_bar_per_s": -0.3, "its_range_over_the_methods": [-1.2, -0.3], "free_energy_of_reaction_eV": 2.82}}}}, {"cell": 1, "atoms_M_and_X": [79, 9], "chosen_for": "a low top", "outcome": "The path has one saddle. M and X stay bonded in the products.", "over_the_free_gas_and_the_bare_film_eV": {"before the top": {"r²SCAN+rVV10": -0.63, "r²SCAN": -0.43, "rev-vdW-DF2": -0.58, "PBE0-D3(BJ)": -0.57}, "top": {"r²SCAN+rVV10": -0.03, "r²SCAN": 0.17, "rev-vdW-DF2": 0.03, "PBE0-D3(BJ)": 0.04}, "products": {"r²SCAN+rVV10": -0.44, "r²SCAN": -0.25, "rev-vdW-DF2": -0.32, "PBE0-D3(BJ)": -0.4}}, "barrier_eV": {"r²SCAN+rVV10": 0.6, "r²SCAN": 0.6, "rev-vdW-DF2": 0.62, "PBE0-D3(BJ)": 0.61}, "r²SCAN+rVV10": {"zero-point_energies_to_add_eV": {"before the top": 0.12, "top": 0.0, "products": 0.14}, "top's_imaginary_wavenumber_with_the_rest_of_the_film_held_per_cm": 1096, "bare_film": {"M's_neighbours_Å": "O 1.64, O 1.66, N 1.75, N 1.75", "X's_neighbours_Å": "Si 1.75, Si 1.76, Si 1.77", "angles_at_X_from_M_degrees": [115, 129], "distances_Å": {"M–X": 1.75}, "Bader_charges": {"M": 3.17, "X": -2.3}, "gap_at_Γ_eV": {"r²SCAN+rVV10": 4.91, "PBE0-D3(BJ)": 6.73}}, "before the top": {"distances_Å": {"M–X": 1.79, "M–Y": 2.05, "Y–H": 0.97, "X–H": 2.39}, "Bader_charges": {"M": 3.19, "X": -2.3, "Y": -1.32, "H": 0.65}, "Y's_neighbours_Å": "H 0.97, H 0.98, Si 2.05", "gap_at_Γ_eV": {"r²SCAN+rVV10": 4.7, "PBE0-D3(BJ)": 6.54}}, "top": {"distances_Å": {"M–X": 1.93, "M–Y": 1.81, "Y–H": 1.21, "X–H": 1.3}, "Bader_charges": {"M": 3.19, "X": -2.18, "Y": -1.37, "H": 0.58}, "gap_at_Γ_eV": {"r²SCAN+rVV10": 4.85, "PBE0-D3(BJ)": 6.68}}, "products": {"distances_Å": {"M–X": 2.0, "M–Y": 1.69, "Y–H": 1.82, "X–H": 1.04}, "Bader_charges": {"M": 3.19, "X": -2.03, "Y": -1.44, "H": 0.5}, "Y's_neighbours_Å": "H 0.97, Si 1.69", "gap_at_Γ_eV": {"r²SCAN+rVV10": 4.81, "PBE0-D3(BJ)": 6.65}}, "atoms_about_M_at_the_top_Å": "Si(M) 0.00 0.00 0.00; O -0.82 -0.26 1.41; O 0.72 -1.45 -0.45; O(Y) -1.42 -0.34 -1.08; N 1.54 0.77 0.72; N(X) -0.24 1.59 -1.06; H(H) -1.11 0.74 -1.52; H -1.46 -1.19 -1.55; Si -0.61 -1.49 2.44; Si 2.82 0.85 -0.39; N 2.19 0.64 -2.05; Si 1.01 1.87 -2.29; Si -1.06 3.09 -0.64; N -2.42 2.87 0.37; O -1.55 -3.19 -1.96; O 0.28 1.92 -3.73; O 1.77 3.29 -1.95; O 0.01 4.23 -0.11; O -1.60 3.59 -2.08", "rates": {"25 °C": {"log10_prefactor_per_s": 14.4, "log10_rate_once_there_per_s": 4.2, "log10_rate_at_1_bar_per_s": 4.2, "its_range_over_the_methods": [2.2, 4.2], "free_energy_of_reaction_eV": 0.16}, "400 °C": {"log10_prefactor_per_s": 13.3, "log10_rate_once_there_per_s": 8.8, "log10_rate_at_1_bar_per_s": 5.0, "its_range_over_the_methods": [3.5, 5.0], "free_energy_of_reaction_eV": 0.8}, "900 °C": {"log10_prefactor_per_s": 13.0, "log10_rate_once_there_per_s": 10.4, "log10_rate_at_1_bar_per_s": 5.0, "its_range_over_the_methods": [4.2, 5.0], "free_energy_of_reaction_eV": 1.62}}}}, {"cell": 2, "atoms_M_and_X": [85, 2], "chosen_for": "a low top and low products", "outcome": "The path has one saddle. The barrier counts from another minimum of the molecule's, which lies 0.27 eV under the path's start. With the rest of the film held, the reacting atoms have no unstable vibration at the top, so their softest stands in for it, and any rate is rougher. The products' lowest form is 0.11 eV under the path's own end.", "over_the_free_gas_and_the_bare_film_eV": {"before the top": {"r²SCAN+rVV10": -0.25, "r²SCAN": -0.02, "rev-vdW-DF2": -0.07, "PBE0-D3(BJ)": -0.2}, "top": {"r²SCAN+rVV10": 0.01, "r²SCAN": 0.24, "rev-vdW-DF2": 0.2, "PBE0-D3(BJ)": 0.09}, "products": {"r²SCAN+rVV10": -2.56, "r²SCAN": -2.39, "rev-vdW-DF2": -2.07, "PBE0-D3(BJ)": -2.58}}, "barrier_eV": {"r²SCAN+rVV10": 0.26, "r²SCAN": 0.26, "rev-vdW-DF2": 0.27, "PBE0-D3(BJ)": 0.29}, "r²SCAN+rVV10": {"zero-point_energies_to_add_eV": {"before the top": 0.14, "top": 0.1, "products": 0.15}, "bare_film": {"M's_neighbours_Å": "O 1.61, O 1.63, O 1.64, N 1.84", "X's_neighbours_Å": "Si 1.76, Si 1.84, Si 1.87", "angles_at_X_from_M_degrees": [110, 142], "distances_Å": {"M–X": 1.84}, "Bader_charges": {"M": 3.19, "X": -2.26}, "gap_at_Γ_eV": {"r²SCAN+rVV10": 4.25, "PBE0-D3(BJ)": 6.07}}, "before the top": {"distances_Å": {"M–X": 1.96, "M–Y": 1.87, "Y–H": 0.99, "X–H": 3.36}, "Bader_charges": {"M": 3.22, "X": -2.25, "Y": -1.39, "H": 0.68}, "Y's_neighbours_Å": "H 0.98, H 0.99, Si 1.87", "gap_at_Γ_eV": {"r²SCAN+rVV10": 4.41, "PBE0-D3(BJ)": 6.25}}, "top": {"distances_Å": {"M–X": 2.22, "M–Y": 1.85, "Y–H": 0.98, "X–H": 2.16}, "Bader_charges": {"M": 3.18, "X": -2.21, "Y": -1.37, "H": 0.66}, "gap_at_Γ_eV": {"r²SCAN+rVV10": 4.34, "PBE0-D3(BJ)": 6.16}}, "products": {"distances_Å": {"M–X": 3.58, "M–Y": 1.63, "Y–H": 1.63, "X–H": 1.03}, "Bader_charges": {"M": 3.25, "X": -2.06, "Y": -1.48, "H": 0.52}, "Y's_neighbours_Å": "H 0.98, Si 1.63", "gap_at_Γ_eV": {"r²SCAN+rVV10": 4.57, "PBE0-D3(BJ)": 6.42}}, "atoms_about_M_at_the_top_Å": "Si(M) 0.00 0.00 0.00; O 0.54 -0.70 1.37; O -0.73 1.34 0.62; O 1.21 0.88 -0.69; O(Y) 0.54 -1.35 -1.15; N(X) -1.90 -0.72 -0.90; H 1.04 -0.94 -1.93; H(H) -0.19 -1.89 -1.49; Si -1.83 1.61 1.74; Si -2.18 0.39 -2.18; O -0.80 0.60 -3.08; O 2.16 -2.58 0.84; N 1.77 0.12 -3.17; Si -3.07 -2.04 -0.86; N -3.08 1.87 -1.82; O -3.32 -2.47 0.70; O 1.72 -3.82 -1.34; N -3.36 0.02 -3.35; N -2.83 -3.25 -2.18; N -0.13 -3.46 -3.42; Si 1.51 -3.87 -2.94", "rates": {"25 °C": {"log10_prefactor_per_s": 13.2, "log10_rate_once_there_per_s": 8.8, "log10_rate_at_1_bar_per_s": 3.0, "its_range_over_the_methods": [-0.9, 3.0], "free_energy_of_reaction_eV": -1.95}, "400 °C": {"log10_prefactor_per_s": 13.1, "log10_rate_once_there_per_s": 11.1, "log10_rate_at_1_bar_per_s": 3.8, "its_range_over_the_methods": [2.0, 3.8], "free_energy_of_reaction_eV": -1.3}, "900 °C": {"log10_prefactor_per_s": 13.0, "log10_rate_once_there_per_s": 11.9, "log10_rate_at_1_bar_per_s": 4.2, "its_range_over_the_methods": [3.2, 4.2], "free_energy_of_reaction_eV": -0.47}}}}, {"cell": 2, "atoms_M_and_X": [90, 4], "chosen_for": "being typical", "outcome": "The path has one saddle. With the rest of the film held, the reacting atoms have no unstable vibration at the top, so their softest stands in for it, and any rate is rougher. The products' lowest form is 1.13 eV under the path's own end. M and X stay bonded in the products.", "over_the_free_gas_and_the_bare_film_eV": {"before the top": {"r²SCAN+rVV10": -0.7, "r²SCAN": -0.48, "rev-vdW-DF2": -0.56, "PBE0-D3(BJ)": -0.6}, "top": {"r²SCAN+rVV10": 1.33, "r²SCAN": 1.55, "rev-vdW-DF2": 1.43, "PBE0-D3(BJ)": 1.41}, "products": {"r²SCAN+rVV10": 0.2, "r²SCAN": 0.43, "rev-vdW-DF2": 0.3, "PBE0-D3(BJ)": 0.26}}, "barrier_eV": {"r²SCAN+rVV10": 2.03, "r²SCAN": 2.04, "rev-vdW-DF2": 2.0, "PBE0-D3(BJ)": 2.01}, "r²SCAN+rVV10": {"zero-point_energies_to_add_eV": {"before the top": 0.1, "top": 0.06, "products": 0.14}, "bare_film": {"M's_neighbours_Å": "O 1.62, O 1.65, N 1.71, N 1.73", "X's_neighbours_Å": "Si 1.73, Si 1.73, Si 1.81", "angles_at_X_from_M_degrees": [131, 131], "distances_Å": {"M–X": 1.73}, "Bader_charges": {"M": 3.19, "X": -2.29}, "gap_at_Γ_eV": {"r²SCAN+rVV10": 4.25, "PBE0-D3(BJ)": 6.07}}, "before the top": {"distances_Å": {"M–X": 1.73, "M–Y": 5.84, "Y–H": 0.97, "X–H": 5.03}, "Bader_charges": {"M": 3.19, "X": -2.29, "Y": -1.26, "H": 0.64}, "Y's_neighbours_Å": "H 0.97, H 0.97", "gap_at_Γ_eV": {"r²SCAN+rVV10": 4.36, "PBE0-D3(BJ)": 6.18}}, "top": {"distances_Å": {"M–X": 1.89, "M–Y": 1.87, "Y–H": 1.48, "X–H": 1.11}, "Bader_charges": {"M": 3.21, "X": -2.09, "Y": -1.39, "H": 0.5}, "gap_at_Γ_eV": {"r²SCAN+rVV10": 4.11, "PBE0-D3(BJ)": 5.92}}, "products": {"distances_Å": {"M–X": 1.91, "M–Y": 1.75, "Y–H": 3.32, "X–H": 1.02}, "Bader_charges": {"M": 3.22, "X": -1.99, "Y": -1.45, "H": 0.45}, "Y's_neighbours_Å": "H 0.97, Si 1.75", "gap_at_Γ_eV": {"r²SCAN+rVV10": 4.13, "PBE0-D3(BJ)": 5.95}}, "atoms_about_M_at_the_top_Å": "Si(M) 0.00 0.00 0.00; O -1.39 -0.70 -0.59; O -0.30 1.57 -0.47; N 0.38 0.51 1.62; O(Y) 0.56 -1.70 0.55; N(X) 1.60 -0.21 -0.99; H(H) 1.52 -1.16 -0.44; H 0.21 -2.49 0.12; Si 1.84 -0.10 2.24; O 3.04 -0.39 1.15; Si 1.95 -1.00 -2.52; Si 3.40 -0.16 -0.43; O 0.88 -2.18 -2.87; O 1.55 -1.33 3.30; N 3.56 -1.33 -1.78; O 1.85 -0.19 -3.95; O -0.08 -4.25 1.34", "rates": {"25 °C": {"log10_prefactor_per_s": 12.7, "log10_rate_once_there_per_s": -21.7, "log10_rate_at_1_bar_per_s": -21.7, "its_range_over_the_methods": [-22.5, -21.2], "free_energy_of_reaction_eV": 0.79}, "400 °C": {"log10_prefactor_per_s": 12.1, "log10_rate_once_there_per_s": -3.1, "log10_rate_at_1_bar_per_s": -5.9, "its_range_over_the_methods": [-7.5, -5.9], "free_energy_of_reaction_eV": 1.43}, "900 °C": {"log10_prefactor_per_s": 11.8, "log10_rate_once_there_per_s": 3.1, "log10_rate_at_1_bar_per_s": -1.4, "its_range_over_the_methods": [-2.3, -1.4], "free_energy_of_reaction_eV": 2.25}}}, "doubts": ["Some of these results are doubtful; see the notes after them."], "notes_on_the_results": {"doubts": ["The path's own end is only 0.00 eV under its top, so the way on to the products' lowest form may pass higher."]}}, {"cell": 3, "atoms_M_and_X": [77, 19], "chosen_for": "being typical", "outcome": "The path has 2 saddles.", "over_the_free_gas_and_the_bare_film_eV": {"before the top": {"r²SCAN+rVV10": -0.39, "r²SCAN": -0.16, "rev-vdW-DF2": -0.25, "PBE0-D3(BJ)": -0.27}, "top": {"r²SCAN+rVV10": 1.44, "r²SCAN": 1.68, "rev-vdW-DF2": 1.48, "PBE0-D3(BJ)": 1.55}, "products": {"r²SCAN+rVV10": 0.38, "r²SCAN": 0.59, "rev-vdW-DF2": 0.56, "PBE0-D3(BJ)": 0.46}}, "barrier_eV": {"r²SCAN+rVV10": 1.83, "r²SCAN": 1.83, "rev-vdW-DF2": 1.73, "PBE0-D3(BJ)": 1.82}, "r²SCAN+rVV10": {"zero-point_energies_to_add_eV": {"before the top": 0.08, "top": 0.01, "products": 0.13}, "top's_imaginary_wavenumber_with_the_rest_of_the_film_held_per_cm": 245, "each_step's_start,_saddle_and_end_over_the_path's_start,_at_the_search's_settings,_eV": [[0.0, 1.81, 1.74], [1.74, 1.76, 0.77]], "bare_film": {"M's_neighbours_Å": "O 1.60, O 1.61, O 1.64, N 1.76", "X's_neighbours_Å": "Si 1.75, Si 1.76, Si 1.76", "angles_at_X_from_M_degrees": [111, 119], "distances_Å": {"M–X": 1.76}, "Bader_charges": {"M": 3.22, "X": -2.31}, "gap_at_Γ_eV": {"r²SCAN+rVV10": 3.99, "PBE0-D3(BJ)": 5.8}}, "before the top": {"distances_Å": {"M–X": 1.76, "M–Y": 3.8, "Y–H": 0.97, "X–H": 2.76}, "Bader_charges": {"M": 3.22, "X": -2.31, "Y": -1.23, "H": 0.62}, "Y's_neighbours_Å": "H 0.97, H 0.97", "gap_at_Γ_eV": {"r²SCAN+rVV10": 4.0, "PBE0-D3(BJ)": 5.82}}, "top": {"distances_Å": {"M–X": 1.96, "M–Y": 2.0, "Y–H": 1.38, "X–H": 1.14}, "Bader_charges": {"M": 3.2, "X": -2.14, "Y": -1.34, "H": 0.55}, "gap_at_Γ_eV": {"r²SCAN+rVV10": 3.92, "PBE0-D3(BJ)": 5.74}}, "products": {"distances_Å": {"M–X": 3.55, "M–Y": 1.61, "Y–H": 3.02, "X–H": 1.02}, "Bader_charges": {"M": 3.24, "X": -1.94, "Y": -1.52, "H": 0.45}, "Y's_neighbours_Å": "H 0.99, Si 1.61", "gap_at_Γ_eV": {"r²SCAN+rVV10": 3.94, "PBE0-D3(BJ)": 5.76}}, "atoms_about_M_at_the_top_Å": "Si(M) 0.00 0.00 0.00; O -0.56 0.15 -1.50; O -1.11 0.48 1.07; O -0.24 -1.68 0.22; N(X) 1.95 -0.09 0.17; O(Y) 0.71 1.87 0.11; H(H) 1.80 1.04 0.28; H 0.81 2.35 -0.72; Si 0.19 0.38 -2.90; Si -1.57 -2.33 0.93; Si 2.37 -0.67 1.79; Si -1.45 1.64 2.12; N 1.02 -0.44 2.89; O 1.78 0.22 -2.56; Si 2.85 -0.10 -1.39; O -1.28 2.92 -1.11; N 0.09 2.27 2.78; O 2.72 -2.22 1.63; O 3.59 -1.50 -1.57; O 3.88 1.14 -1.46; O 3.63 0.16 2.40; Si 0.63 3.80 2.27; O -0.40 4.45 1.11; O 2.01 4.10 1.46", "rates": {"25 °C": {"log10_prefactor_per_s": 12.8, "log10_rate_once_there_per_s": -18.2, "log10_rate_at_1_bar_per_s": -19.6, "its_range_over_the_methods": [-23.5, -19.6], "free_energy_of_reaction_eV": 0.97}, "400 °C": {"log10_prefactor_per_s": 11.9, "log10_rate_once_there_per_s": -1.8, "log10_rate_at_1_bar_per_s": -6.1, "its_range_over_the_methods": [-7.8, -6.1], "free_energy_of_reaction_eV": 1.62}, "900 °C": {"log10_prefactor_per_s": 11.7, "log10_rate_once_there_per_s": 3.8, "log10_rate_at_1_bar_per_s": -1.3, "its_range_over_the_methods": [-2.3, -1.3], "free_energy_of_reaction_eV": 2.44}}}}], "run_times": ["r²SCAN+rVV10 relaxation of the film alone, in VASP, 3 runs (110 atoms): 214 to 222 s each on 16 vCPUs (AMD EPYC).", "a search for the reaction's paths with the learned potential PET-MAD and D3(BJ), 3 runs (113 atoms): 4,017 to 9,216 s each on 8 vCPUs (AMD EPYC, Intel Xeon).", "r²SCAN+rVV10 search for the saddle and its two sides, in VASP, with the learned potential PET-MAD choosing the steps, 5 runs (113 atoms): 973 to 2,355 s each on 16 vCPUs (AMD EPYC, Intel Xeon).", "r²SCAN+rVV10 relaxation of the products, in VASP, with the learned potential PET-MAD choosing the steps, 5 runs (113 atoms): 158 to 301 s each on 16 vCPUs (AMD EPYC, Intel Xeon).", "single points in r²SCAN+rVV10, then rev-vdW-DF2, then r²SCAN, then PBE0-D3(BJ), in VASP, 19 runs (3 to 113 atoms): 158 to 1,507 s each on 16 vCPUs (AMD EPYC, Intel Xeon).", "r²SCAN+rVV10 vibrations of the reacting atoms, by finite differences, in VASP, 20 runs (110 to 113 atoms): 477 to 3,040 s each on 16 vCPUs (AMD EPYC, Intel Xeon).", "r²SCAN+rVV10 single points with no spin, opposed spins and as a triplet, in VASP, 10 runs (113 atoms): 431 to 1,286 s each on 16 vCPUs (AMD EPYC, Intel Xeon).", "r²SCAN+rVV10 relaxation of the film once the gas is taken out, in VASP, with the learned potential PET-MAD choosing the steps, 5 runs (110 atoms): 202 to 276 s each on 16 vCPUs (AMD EPYC, Intel Xeon).", "r²SCAN+rVV10 relaxation and vibrations of the free gas, in VASP (3 atoms): 507 s on 16 vCPUs (Intel Xeon)."]}